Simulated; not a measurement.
{"formula": "Ba3Ag4Al4", "space_group": "I-43m", "property": "relaxed structure and formation energy", "method": {"name": "r²SCAN", "program": "dft", "known_error": "On alloys and other crystals with few anions or none in our tests, it missed measured formation enthalpies by 0.05 eV per atom and volumes by 1.5% on average. Its competing phases and elements may have used any of our builds. Put on one zero, their energies agreed within 0.13 meV per atom in nine of ten, but about one magnetic run in fifty ended in another state."}, "notes": ["A learned potential took the relaxation's first steps, and DFT finished it. No distortion of lower symmetry was looked for, except any that an order of spins or orbitals brings, so the crystal may be unstable against one.", "The hull is built from a list of measured and predicted phases of these elements, in the same method. Most of those were relaxed by a learned potential and then loosely by DFT, which in a few left the potential's cell as it was.", "In our tests the cohesive energies of 22 transition metals missed by 0.4 eV per atom on average, and a compound carries its elements' errors in proportion.", "The states at the Fermi level are averaged over about 0.1 eV.", "The formation energy is relative to bcc Ba, fcc Ag and fcc Al."], "caution": "Some of these results are doubtful; see the notes after them.", "values": {"formation_energy_eV_per_atom": -0.24, "energy_above_hull_meV_per_atom": 60, "cohesive_energy_eV_per_atom": 3.15, "band_gap_eV": 0.0, "states_at_fermi_level_per_eV_per_atom": 0.99, "unenhanced_sommerfeld_coefficient_mJ_per_K2_per_mol_of_atoms": 2.33, "density_g_per_cm3": 5.49, "volume_Å3_per_atom": 26.16, "magnetic_order": "ferromagnetic", "kind_of_order_is_decided_in_this_method": false, "net_moment_μB_per_formula_unit": 0.79, "dimensions_of_bonding": 3, "is_polar": false, "nearest_neighbours_Å": {"Ag–Al": 2.64, "Ba–Ag": 3.42}, "neighbours": {"Ba": "8 Ag (4 at 3.42 and 4 at 3.96 Å), 4 Al at 3.45 Å and 4 Ba at 4.16 Å", "Ag": "4 Al (1 at 2.64 and 3 at 2.75 Å) and 6 Ba (3 at 3.42 and 3 at 3.96 Å)", "Al": "4 Ag (1 at 2.64 and 3 at 2.75 Å), 3 Al at 2.92 Å and 3 Ba at 3.45 Å"}, "lowest_mixture_of_other_formulas": [{"formula": "Ba2Ag5Al5", "space_group": "Amm2", "share_of_atoms": 0.491, "formation_energy_eV_per_atom": -0.306, "structure_is_from": "the Materials Project"}, {"formula": "Ba7Al10", "space_group": "R-3m", "share_of_atoms": 0.271, "formation_energy_eV_per_atom": -0.299, "structure_is_from": "the Materials Project"}, {"formula": "BaAg2", "space_group": "P6/mmm", "share_of_atoms": 0.239, "formation_energy_eV_per_atom": -0.291, "structure_is_from": "the Materials Project"}], "energy_above_that_mixture_meV_per_atom": 60}, "structure": {"cell": {"a": 8.318}, "sites": [["Ba", "6b", 0, 0.5, 0.5], ["Ag", "8c", 0.1923, 0.1923, 0.1923], ["Al", "8c", 0.3757, 0.3757, 0.3757]], "relaxed_in": "r²SCAN", "before_relaxation": {"source": "a calculated one from the Alexandria database", "space_group": "I-43m", "cell": {"a": 8.377}, "sites": [["Ba", "6b", 0, 0.5, 0.5], ["Ag", "8c", 0.1928, 0.1928, 0.1928], ["Al", "8c", 0.376, 0.376, 0.376]]}}, "notes_on_the_results": {"notes": ["Its moments are too faint for the states to be ranked, so the kind of order isn't decided.", "Another structure of this formula, one built by analogy with a form of Ba₃Pt₄Al₄, in space group Cmcm, lies 46 meV per atom below the crystal. That structure has a formation energy of −0.286 eV per atom and 26.4 Å³ per atom, and is listed with 22 atoms in its primitive cell. On its own mesh of k-points, that structure's gap is zero in r²SCAN.", "The BaAg₂ in the mixture lies 7 meV per atom below a measured form, which is in space group Imma (COD 2009180).", "DFT often gives a metal weak moments that the real one lacks, so this one's may not be real."]}, "run_times": {"relaxation_and_ground_state": ["The learned potential PET-MAD, first guess at the structure, which DFT may not use (11 atoms): 13 s on 4 vCPUs (Intel Xeon).", "r²SCAN single point, 8 runs: from 9 s (11 atoms, 5×5×5 k-mesh, light settings) to 53 s (22 atoms, 54 k-points, spin-polarised, light settings) on 4 vCPUs (Intel Xeon), summing to 4.2 min.", "r²SCAN single point (22 atoms, 54 k-points, spin-polarised, light settings): 9 s on 16 vCPUs (AMD EPYC).", "r²SCAN relaxation, 2 runs (11 atoms, 6×6×6 k-mesh, spin-polarised, 5 steps): 12 s each on 16 vCPUs (AMD EPYC).", "r²SCAN single point with band energies (11 atoms, 7×7×7 k-mesh, bands at 47 k-points, spin-polarised): 32 s on 16 vCPUs (Intel Xeon).", "Together these used 35 vCPU-minutes."]}}